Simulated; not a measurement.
{"formula": "Na2MnIn2O6", "space_group": "C2/m", "property": "effective masses", "method": {"name": "r²SCAN+U without spin–orbit coupling or phonons, as the bare bands' conductivity masses, averaged over each edge's carriers at 300 K", "program": "The DFT code and BoltzTraP2 26.3.1"}, "notes": ["A carrier's mass is the harmonic mean over directions.", "The distance to the next band is the least at one k-point, among the states within 0.1 eV of the edge.", "The masses are averaged over magnetic domains.", "Spin–orbit coupling on its heavy atoms can change the masses markedly.", "The moments are held in their order, which a real crystal may have lost at 300 K. Another order, even of nearly the same energy, can halve or double a heavy mass.", "These masses can depend strongly on the U, and with the same U two codes differed by a quarter in one of our tests. Real carriers in such a crystal may hop as small polarons, which are left out.", "The remaining notes are on the crystal's structure and ground state.", "In our tests on oxides, the gap in r²SCAN with a U missed measured ones by 0.5 eV on average, and was about as often too wide as too narrow.", "r²SCAN+U can choose the wrong magnetic order, or give one to a crystal that really has none."], "caution": "Some of these results are doubtful; see the notes after them.", "structure": {"cell": {"a": 5.448, "b": 9.307, "c": 5.754, "beta": 107.08}, "sites": [["Na", "4g", 0, 0.1609, 0], ["Mn", "2c", 0, 0, 0.5], ["In", "4h", 0, 0.3357, 0.5], ["O", "4i", 0.2338, 0, 0.3064], ["O", "8j", 0.2089, 0.1531, 0.6954]], "relaxed_in": "r²SCAN+U (U = 1.7 eV on Mn)", "starting_structure": "a calculated one from the Alexandria database"}, "values": {"electron_mass_mₑ": 7.2, "electron_masses_by_direction_mₑ": {"along b": 4.0, "at 18° from the normal to the bc plane": 10, "at 18° from c": 15}, "electron_density_of_states_mass_mₑ": 5.9, "effective_density_of_conduction_states_at_300_K_per_cm3": 3.6e+20, "distance_to_the_next_conduction_band_of_its_spin_eV": 0.15, "hole_mass_mₑ": 4.4, "hole_masses_by_direction_mₑ": {"along b": 2.4, "at 4° from [101]": 5.1, "along [10−1]": 17}, "hole_density_of_states_mass_mₑ": 5.8, "effective_density_of_valence_states_at_300_K_per_cm3": 3.5e+20, "distance_to_the_next_valence_band_of_its_spin_eV": 0.04}, "ground_state": {"method": "r²SCAN+U", "program": "dft", "energy_above_hull_meV_per_atom": 56, "magnetic_order": "antiferromagnetic"}, "notes_on_the_results": {"notes": ["The magnetic cell is twice as large as the crystal's primitive cell. That folds the bands, so the next band can be the same one, brought from another wavevector."], "on_the_method": {"known_error": "We have no test on magnets or on bands as narrow as its electrons' and holes', whose masses depend strongly on the functional and the U, and whose real carriers often hop as small polarons."}}, "run_times": {"this_property": ["r²SCAN+U single point with band energies, 5 runs (22 atoms, 144 k-points, spin-polarised): from 22 s (bands at 7 k-points) to 2.4 min (bands at 320 k-points) on 16 vCPUs (Intel Xeon), summing to 6.9 min.", "BoltzTraP2, band interpolation and Boltzmann transport (22 atoms, 16 bands, 371 irreducible k-points): 16 s on 4 vCPUs (AMD EPYC).", "Together these used 1.9 vCPU-hours."]}}